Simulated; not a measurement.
{"material": "amorphous SiO₂/largely crystalline HfO₂ with an oxide layer of 50% Gd and 50% Sc, at 3.6×10¹⁴ cations/cm²", "family": "thinner and thicker dipole layers between amorphous silica and largely crystalline hafnia", "design": {"dopant": "Gd", "codopant": "Sc", "share": 50, "cations": 4}, "added_cations_1e14_per_cm2": {"Gd": 1.81, "Sc": 1.81}, "method": "Learned potentials made this structure. NEP89 quenched the two films, and PET-MAD relaxed them, and then, with every mass set to 25 u, melted the middle of the stack at 5000 K, held it at 3200 K for 4.5 ps, cooled it to 1400 K in 9 ps and then to 100 K, and relaxed it. r²SCAN in VASP at 420 eV (PAW, Γ point, dipole correction) then relaxed it for up to 12 steps, towards 0.12 eV/Å. Atoms tagged 0 stayed where the potentials put them, and those tagged 2 moved as one body. A threshold shift is the vacuum step of a blank, which is the same stack with a layer of HfO₂, less this stack's. The learned potential is poor for open 4f shells, so it melted Y in place of Gd, and only the DFT relaxation tells the two apart. There Gd is trivalent, with its 4f electrons held in the core, so their levels are left out of the gap. Our DFT code has no PAW file of Eu, Gd or Yb with 4f in the core, so VASP calculated these cells. The undoped ones are our DFT code's. The blank's layer has as many cations as this one. What HSE06 adds to the blank is taken from a blank with eight. No cell was tested for whether bonds still join the silica to the hafnia.", "check_against_measurements": "At this dose the method failed its check. With La, Al and Y, mean shifts from the blank were 0.165 V off, where predicting no shift gives 0.166, though the three came out in the measured order. From the stack with no layer, which wasn't the check's zero, they were 0.05 V off. The measured values were interpolated or scaled from other doses, and the other elements and quantities are unchecked at this one. Measured with Gd alone, in other stacks: about −0.35 V from a cap of unknown dose, though +0.11 V without the gate's silicon overlayer (Caraveo-Frescas et al., Applied Physics Letters, 2012). Measured with Sc alone, in other stacks: −0.05 V for a whole film of its oxide, with fixed charge taken out (Adachi et al., ECS Transactions 11(4), 157, 2007).", "limits": "There is no silicon channel, gate metal or fixed charge, and the layer was put at the interface by hand. The potentials have no explicit long-range electrostatics. PET-MAD's energies favour large dipoles more than r²SCAN's do, so it probably exaggerates differences between layers. The slab's free faces can set its gap. The melt's height is fixed by an assumed volume for each oxide, which the added thickness mostly repeats.", "note": "This is one small glass. Its step scatters from glass to glass by 0.6 to 1.2 V, depending on the layer, so only the mean of many is a prediction. A state's shares are of its weight inside VASP's PAW spheres, and another division would give other shares.", "zero_of_the_shifts": "The blank only adds HfO₂ to HfO₂, which should shift nothing, yet its vacuum step lies 0.21 ± 0.05 V from that of the stack with no layer, for an unknown cause. So the zero of these shifts is unsure by about that much, and those from the blank were mostly more negative than the measured ones. This layer's mean shift is negative from the blank and positive from the stack with no layer, so the calculation doesn't show which way it moves a threshold.", "threshold_shift_of_all_cells_V": {"mean": -0.132, "standard_error": 0.083, "cells": 128, "mean_from_the_stack_with_no_layer": 0.081}, "r2SCAN": {"vacuum_step_hafnia_less_silica_eV": -2.266, "slab_gap_eV": 4.081, "highest_filled_state_shares": {"Si": 0.0, "O": 0.97, "Hf": 0.01, "Sc": 0.01, "Gd": 0.01}, "lowest_empty_state_shares": {"Si": 0.0, "O": 0.14, "Hf": 0.86, "Sc": 0.0, "Gd": 0.0}, "threshold_shift_V": 0.442, "largest_force_left_eV_per_angstrom": 0.09, "dopants": {"Gd": {"effective_coordination_number": 5.45, "oxygen_bond_angstrom": 2.316, "share_of_its_oxygens_on_Si": 0.58, "share_of_its_oxygens_on_Hf": 0.67}, "Sc": {"effective_coordination_number": 4.11, "oxygen_bond_angstrom": 2.003, "share_of_its_oxygens_on_Si": 0.89, "share_of_its_oxygens_on_Hf": 0.33}}, "Si_O_Si_bridges": 41, "oxygens_on_one_Si": 14, "O_O_bonds": 0}, "structure_from_the_learned_potentials": {"cell_angstrom": [10.5, 10.5, 28.0], "elements": "Si O Si O O O O O O Si O O Si O O O Si O O O Si O O O Si O O O O O Si O Si Si Si Si Si Si O O O O O Si Si O O O Si O O Si O Si Si O O Si O Si O O O O Si O O O O O Si O O Hf O O O O O O O O Hf Hf O Hf O O Hf O O O O O O O O O Hf Hf Hf Hf Hf Hf Hf O Hf O O O O O Hf Hf Hf Hf O O O Hf O O O Hf O O O Hf O O O O O Hf Hf O O O O Hf O Hf O O O Sc Sc O Gd O O Gd O O", "tags": "0010100110000100011111110000010100001110001101101101011001100100011011102112212211121121212121122212121112211112112122112222112222121221121212211111111111", "positions_angstrom": [[4.132, 8.754, 6.05], [2.688, 8.373, 5.348], [10.406, 9.118, 12.453], [7.721, 10.191, 6.411], [8.903, 9.248, 11.788], [3.812, 10.216, 6.658], [1.936, 1.716, 6.168], [6.96, 2.718, 10.554], [2.542, 6.041, 12.294], [5.612, 3.394, 6.762], [0.353, 2.418, 8.258], [10.269, 0.332, 6.764], [8.254, 7.881, 8.585], [2.158, 1.511, 11.096], [8.756, 3.938, 8.02], [3.432, 5.638, 8.468], [9.342, 2.672, 8.852], [4.455, 2.336, 10.393], [0.053, 6.123, 12.75], [9.508, 2.846, 10.427], [4.48, 8.811, 10.942], [5.246, 4.756, 10.786], [3.968, 10.244, 10.396], [1.345, 6.265, 10.029], [0.407, 1.832, 6.72], [3.043, 1.366, 8.438], [9.001, 9.326, 8.568], [4.945, 4.82, 6.338], [0.233, 7.231, 5.669], [0.909, 8.19, 11.598], [9.237, 6.753, 6.108], [3.632, 7.746, 10.0], [8.638, 3.799, 6.393], [2.546, 6.866, 9.093], [3.883, 5.871, 6.913], [1.753, 7.31, 6.195], [1.19, 6.577, 11.63], [8.255, 3.15, 11.412], [7.09, 6.796, 16.897], [9.83, 2.774, 5.892], [2.514, 5.866, 6.018], [5.71, 3.415, 8.366], [1.428, 1.906, 13.992], [4.621, 2.099, 14.06], [7.04, 8.724, 6.192], [8.465, 2.258, 12.762], [10.274, 8.744, 14.049], [8.46, 1.379, 8.374], [5.595, 3.403, 9.996], [0.826, 10.496, 12.654], [4.424, 7.41, 6.938], [7.602, 8.219, 11.438], [5.634, 8.903, 5.388], [7.784, 2.514, 14.211], [2.064, 1.202, 12.696], [9.16, 6.843, 7.731], [8.917, 5.226, 5.68], [3.385, 1.214, 10.037], [6.134, 8.829, 10.954], [3.354, 1.25, 6.869], [6.888, 8.104, 7.714], [8.079, 7.403, 10.097], [7.098, 3.296, 6.096], [4.581, 2.198, 6.358], [8.854, 0.055, 7.524], [4.219, 2.044, 15.647], [2.449, 8.02, 14.58], [1.863, 7.658, 7.815], [7.444, 7.279, 12.719], [4.117, 8.498, 12.504], [4.026, 7.927, 14.027], [8.114, 7.74, 5.445], [9.075, 1.537, 22.598], [8.471, 1.339, 17.258], [7.249, 5.051, 19.022], [6.266, 1.534, 22.648], [9.076, 5.039, 22.595], [9.683, 10.023, 16.837], [1.336, 3.286, 20.836], [3.832, 8.535, 22.599], [9.998, 3.905, 17.257], [4.909, 1.729, 18.491], [5.813, 6.512, 18.37], [10.37, 10.284, 22.224], [7.901, 4.094, 14.673], [6.197, 3.321, 18.636], [3.826, 1.542, 22.594], [5.045, 4.664, 17.728], [7.704, 1.536, 21.125], [1.859, 5.228, 15.205], [3.868, 6.785, 20.639], [1.827, 10.438, 16.702], [9.082, 8.538, 22.598], [6.923, 8.445, 18.973], [6.251, 1.929, 14.064], [3.824, 5.039, 22.599], [6.265, 5.035, 22.649], [3.861, 3.293, 20.639], [8.513, 5.022, 16.631], [5.12, 6.786, 22.225], [5.892, 10.387, 18.714], [2.455, 5.037, 21.123], [0.924, 3.273, 18.466], [0.696, 6.956, 18.615], [8.43, 8.383, 17.532], [6.586, 3.286, 20.835], [10.373, 6.786, 22.22], [9.405, 6.543, 17.778], [10.128, 1.521, 18.389], [7.342, 1.469, 19.05], [2.383, 3.156, 17.152], [9.112, 3.285, 20.641], [0.812, 6.733, 14.76], [3.321, 1.344, 17.29], [7.703, 5.036, 21.124], [3.132, 8.531, 16.648], [9.115, 10.284, 20.641], [1.017, 5.037, 22.646], [9.403, 6.137, 15.207], [0.669, 10.231, 18.482], [1.016, 1.535, 22.652], [6.273, 8.538, 22.65], [6.59, 10.285, 20.832], [5.116, 3.286, 22.222], [4.559, 6.38, 14.132], [8.179, 4.674, 11.808], [6.591, 6.787, 20.838], [5.123, 10.284, 22.223], [1.34, 10.286, 20.836], [3.866, 10.283, 20.642], [4.146, 7.069, 17.474], [9.116, 6.788, 20.638], [4.251, 9.949, 17.687], [2.459, 8.537, 21.125], [2.452, 1.537, 21.125], [2.07, 1.39, 18.999], [1.542, 5.123, 19.02], [1.342, 6.788, 20.83], [7.192, 10.218, 17.199], [10.366, 3.285, 22.225], [4.284, 3.663, 13.718], [7.708, 8.536, 21.126], [1.023, 8.535, 22.648], [2.024, 8.61, 18.941], [9.931, 8.653, 18.893], [4.295, 5.233, 12.437], [8.543, 5.773, 13.306], [1.241, 7.472, 16.75], [0.219, 0.317, 14.898], [8.728, 1.568, 15.221], [4.592, 8.839, 15.242], [3.706, 4.569, 15.782], [7.406, 3.133, 17.083], [3.696, 1.079, 13.162]]}, "structure_after_r2SCAN": {"cell_angstrom": [10.5, 10.5, 28.0], "elements": "Si O Si O O O O O O Si O O Si O O O Si O O O Si O O O Si O O O O O Si O Si Si Si Si Si Si O O O O O Si Si O O O Si O O Si O Si Si O O Si O Si O O O O Si O O O O O Si O O Hf O O O O O O O O Hf Hf O Hf O O Hf O O O O O O O O O Hf Hf Hf Hf Hf Hf Hf O Hf O O O O O Hf Hf Hf Hf O O O Hf O O O Hf O O O Hf O O O O O Hf Hf O O O O Hf O Hf O O O Sc Sc O Gd O O Gd O O", "tags": "0010100110000100011111110000010100001110001101101101011001100100011011102112212211121121212121122212121112211112112122112222112222121221121212211111111111", "positions_angstrom": [[4.132, 8.754, 6.05], [2.688, 8.373, 5.348], [10.201, 9.236, 12.279], [7.721, 10.191, 6.411], [8.694, 9.386, 11.648], [3.812, 10.216, 6.658], [1.936, 1.716, 6.168], [6.859, 2.703, 10.526], [2.342, 6.148, 12.252], [5.612, 3.394, 6.762], [0.353, 2.418, 8.258], [10.269, 0.332, 6.764], [8.254, 7.881, 8.585], [1.962, 1.672, 10.963], [8.756, 3.938, 8.02], [3.432, 5.638, 8.468], [9.342, 2.672, 8.852], [4.357, 2.38, 10.413], [-0.193, 6.271, 12.602], [9.457, 2.809, 10.436], [4.35, 8.885, 10.919], [5.171, 4.795, 10.744], [3.736, 10.297, 10.462], [1.279, 6.297, 9.967], [0.407, 1.832, 6.72], [3.043, 1.366, 8.438], [9.001, 9.326, 8.568], [4.945, 4.82, 6.338], [0.233, 7.231, 5.669], [0.717, 8.289, 11.461], [9.237, 6.753, 6.108], [3.583, 7.757, 10.004], [8.638, 3.799, 6.393], [2.546, 6.866, 9.093], [3.883, 5.871, 6.913], [1.753, 7.31, 6.195], [1.011, 6.671, 11.535], [8.159, 3.179, 11.326], [6.594, 6.975, 16.684], [9.83, 2.774, 5.892], [2.514, 5.866, 6.018], [5.71, 3.415, 8.366], [1.035, 2.116, 13.762], [4.255, 2.218, 13.919], [7.04, 8.724, 6.192], [8.251, 2.349, 12.728], [10.014, 8.905, 13.88], [8.46, 1.379, 8.374], [5.512, 3.42, 9.977], [0.579, 10.626, 12.464], [4.424, 7.41, 6.938], [7.418, 8.342, 11.338], [5.634, 8.903, 5.388], [7.393, 2.675, 14.065], [1.751, 1.35, 12.541], [9.16, 6.843, 7.731], [8.917, 5.226, 5.68], [3.263, 1.287, 10.033], [5.986, 8.972, 10.832], [3.354, 1.25, 6.869], [6.888, 8.104, 7.714], [7.974, 7.436, 10.092], [7.098, 3.296, 6.096], [4.581, 2.198, 6.358], [8.854, 0.055, 7.524], [3.812, 2.228, 15.5], [2.154, 8.071, 14.428], [1.863, 7.658, 7.815], [7.186, 7.418, 12.622], [4.028, 8.499, 12.469], [3.764, 7.972, 13.978], [8.114, 7.74, 5.445], [8.36, 1.735, 22.355], [7.948, 1.541, 17.106], [6.655, 5.238, 18.815], [5.55, 1.733, 22.405], [8.36, 5.237, 22.353], [9.158, 10.218, 16.664], [0.62, 3.484, 20.594], [3.116, 8.734, 22.356], [9.442, 4.093, 17.066], [4.345, 1.931, 18.292], [5.3, 6.712, 18.144], [9.655, 10.482, 21.982], [7.46, 4.271, 14.462], [5.631, 3.518, 18.369], [3.111, 1.74, 22.351], [4.511, 4.882, 17.482], [6.988, 1.735, 20.882], [1.345, 5.369, 15.077], [3.152, 6.983, 20.396], [1.316, 10.627, 16.468], [8.366, 8.736, 22.356], [6.368, 8.642, 18.74], [5.886, 2.055, 13.891], [3.108, 5.238, 22.357], [5.55, 5.233, 22.406], [3.145, 3.491, 20.396], [8.007, 5.235, 16.392], [4.405, 6.984, 21.982], [5.346, 10.591, 18.456], [1.739, 5.235, 20.88], [0.381, 3.46, 18.225], [0.163, 7.154, 18.372], [7.912, 8.579, 17.338], [5.871, 3.484, 20.593], [9.657, 6.984, 21.978], [8.894, 6.745, 17.545], [9.593, 1.718, 18.216], [6.752, 1.679, 18.824], [1.823, 3.307, 16.914], [8.397, 3.483, 20.399], [0.41, 6.919, 14.614], [2.777, 1.539, 17.085], [6.987, 5.235, 20.882], [2.658, 8.721, 16.464], [8.4, 10.483, 20.398], [0.301, 5.235, 22.403], [9.002, 6.295, 15.017], [0.122, 10.413, 18.238], [0.3, 1.733, 22.409], [5.557, 8.736, 22.408], [5.874, 10.483, 20.59], [4.4, 3.485, 21.98], [4.272, 6.419, 14.125], [8.092, 4.726, 11.61], [5.876, 6.986, 20.595], [4.408, 10.483, 21.98], [0.624, 10.485, 20.594], [3.15, 10.481, 20.399], [3.602, 7.307, 17.394], [8.4, 6.986, 20.396], [3.708, 10.172, 17.468], [1.743, 8.736, 20.882], [1.736, 1.735, 20.883], [1.502, 1.573, 18.766], [0.964, 5.311, 18.789], [0.626, 6.986, 20.588], [6.677, 10.427, 16.995], [9.651, 3.483, 21.982], [3.918, 3.756, 13.489], [6.992, 8.735, 20.883], [0.307, 8.733, 22.405], [1.442, 8.822, 18.728], [9.39, 8.832, 18.694], [4.126, 5.38, 12.303], [8.278, 5.872, 13.101], [0.752, 7.699, 16.54], [-0.246, 0.558, 14.673], [8.286, 1.774, 15.126], [4.247, 8.926, 15.19], [3.236, 4.686, 15.528], [6.878, 3.33, 16.859], [3.333, 1.144, 13.099]]}, "run_times": ["melt and quench of 2 cells with the learned potential PET-MAD, 64 runs (154 atoms): 2,725 to 5,747 s each on 4 vCPUs (AMD EPYC, Intel Xeon).", "r²SCAN relaxation in VASP, 128 runs (154 atoms): 889 to 4,118 s each on 16 vCPUs (AMD EPYC, Intel Xeon).", "HSE06 single point in VASP, 4 runs (154 atoms): 1,072 to 1,148 s each on 16 vCPUs (AMD EPYC, Intel Xeon)."]}